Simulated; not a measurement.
{"formula": "SrZrBr6", "space_group": "C2/m", "property": "one free layer's structure and bands, and the energy to peel it off the crystal", "method": {"name": "r²SCAN+rVV10, with HSE06 for the gap that is marked so", "program": "dft", "known_error": "In our tests its exfoliation energies lay within the wide scatter of measurements for three crystals and 35% under the one measurement for a fourth, the gaps of 11 monolayers were on average a fifth narrower than tunnelling spectra give on a substrate (which itself narrows them), and the ionisation energies of three dichalcogenides were within 0.15 eV of the usual values on a substrate, so that with the narrow gaps their affinities came out 0.4 to 0.6 eV too large, while wide-gap BN's ionisation energy was 1.5 eV too small. Those tests were all without HSE06."}, "notes": ["Here k is in the reciprocal vectors of the layer's cell.", "The layer's values leave out spin–orbit coupling.", "The shortest contact between the crystal's layers is Br–Br.", "The layer was relaxed with about 14 Å of vacuum between its images, keeping its symmetry, and wasn't tested for distortions or unstable vibrations. Its cell is converged to about 0.3% by its stress, with any steps made between relaxations in fixed cells.", "The space group and the ground state are the bulk crystal's, as are the sizes of the errors in the later notes, though their warnings about the method hold for the layer too.", "The remaining notes are on the crystal's structure and ground state.", "The gap of a halide in r²SCAN+rVV10 is typically 25 to 35% too narrow, by our tests."], "caution": "Some of these results are doubtful; see the notes after them.", "values": {"exfoliation_energy_meV_per_Å2": 12.0, "exfoliation_energy_meV_per_atom": 71, "layer_band_gap_eV": 3.07, "layer_gap_is_direct": true, "layer_valence_top_at": "k = (0.5, −0.5)", "layer_conduction_bottom_at": "k = (0.5, −0.5)", "layer_band_gap_hse06_eV": 3.82, "layer_ionisation_energy_eV": 7.4, "layer_electron_affinity_eV": 4.33, "layer_magnetic_order": "none", "layer_thickness_between_outermost_nuclei_Å": 3.78, "layer_strain_when_freed_percent": {"least": -1.6, "greatest": 1.9}, "layer_spacing_in_the_crystal_Å": 5.71, "shortest_contact_between_layers_Å": 3.84}, "structure": {"free_layer": {"layer_group_in_its_standard_setting": "p112/m", "cell": {"a": 7.036, "b": 7.046, "gamma": 106.55}, "columns": ["element", "x", "y", "height_Å"], "atoms": [["Sr", 0.0, 0.0, 0.0], ["Zr", 0.5, 0.5, 0.0], ["Br", 0.2797, 0.2827, -1.89], ["Br", 0.7203, 0.7173, -1.89], ["Br", 0.2706, 0.7347, 0.0], ["Br", 0.7294, 0.2653, 0.0], ["Br", 0.2797, 0.2827, 1.89], ["Br", 0.7203, 0.7173, 1.89]], "relaxed_in": "r²SCAN+rVV10"}, "bulk_crystal": {"cell": {"a": 7.147, "b": 11.414, "c": 6.908, "beta": 106.28}, "sites": [["Sr", "2a", 0, 0, 0], ["Zr", "2d", 0, 0.5, 0.5], ["Br", "4i", 0.2475, 0, 0.7099], ["Br", "8j", 0.2023, 0.3349, 0.7355]], "relaxed_in": "r²SCAN+rVV10", "starting_structure": "a calculated one from the Alexandria database"}}, "ground_state": {"method": "r²SCAN+rVV10", "program": "dft", "energy_above_hull_meV_per_atom": 41, "magnetic_order": "none"}, "notes_on_the_results": {"notes": ["Where the edges lie is less sure than the gap, since other valleys may come close.", "In HSE06, by the DFT code, at the same positions and without spin–orbit coupling, the layer's gap is 3.82 eV, direct or nearly so. The crystal's gap in HSE06 is 3.65 eV."]}, "run_times": {"this_property": ["r²SCAN+rVV10 single point, 8 runs (8 atoms): from 10 s (80 k-points) to 18 s (16 k-points, cell with vacuum) on 4 vCPUs (Intel Xeon), summing to 1.9 min.", "r²SCAN+rVV10 relaxation in a fixed cell, 5 runs (8 atoms, 16 k-points, cell with vacuum): from 8 s (4 steps) to 17 s (6 steps) on 16 vCPUs (Intel Xeon), summing to 53 s.", "r²SCAN+rVV10 single point with band energies (8 atoms, 16 k-points, bands at 28 k-points, cell with vacuum): 21 s on 16 vCPUs (Intel Xeon).", "r²SCAN+rVV10 single point with band energies (8 atoms, 16 k-points, bands at 10 k-points, cell with vacuum): 28 s on 4 vCPUs (Intel Xeon).", "HSE06 single point with band energies (8 atoms, 10 k-points, bands at 3 k-points, cell with vacuum): 17 s on 32 vCPUs (Intel Xeon).", "HSE06 single point with band energies (8 atoms, 36 k-points, bands at 3 k-points): 18 s on 16 vCPUs (Intel Xeon).", "Together these used 43 vCPU-minutes."]}}